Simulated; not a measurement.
{"formula": "NaThON", "space_group": "R-3m", "property": "spin–orbit splittings at the band edges", "method": {"name": "r²SCAN with spin–orbit coupling", "program": "dft", "known_error": "In our tests on 11 semiconductors with no atom heavier than tellurium, r²SCAN's split-off energies were typically 5% under the measured ones (in Carrier and Wei, arXiv:cond-mat/0403409), while its gaps are usually too narrow, and its spin splittings have had only one test against measurement (Sakano et al., arXiv:1205.3005)."}, "notes": ["The bands, and so the gap, were made self-consistent with spin–orbit coupling, with no atom moved.", "The crystal has an inversion, which with time reversal keeps every level twofold, so no band's spins are split.", "Coordinates of k are in the reciprocal axes of the conventional cell.", "The remaining notes are on the crystal's structure and ground state.", "The gap in r²SCAN is typically 20 to 30% too narrow, by our tests."], "structure": {"cell": {"a": 3.926, "c": 27.671}, "sites": [["Na", "6c", 0, 0, 0.1958], ["Th", "6c", 0, 0, 0.3869], ["O", "6c", 0, 0, 0.1099], ["N", "6c", 0, 0, 0.3006]], "relaxed_in": "r²SCAN", "starting_structure": "a calculated one from the Alexandria database"}, "values": {"r²SCAN_gap_without_the_coupling_eV": 1.75, "r²SCAN_gap_with_the_coupling_eV": 1.68, "valence_top_at": "near k = (0.33, 0.33, 0.33)", "conduction_bottom_at": "Γ", "valence_spin_splitting_meV": 0, "valence_spin_splitting_coefficient_α_eV_Å": 0, "conduction_spin_splitting_meV": 0, "conduction_spin_splitting_coefficient_α_eV_Å": 0}, "ground_state": {"method": "r²SCAN", "program": "dft", "energy_above_hull_meV_per_atom": 81, "magnetic_order": "none"}, "notes_on_the_results": {"notes": ["Without the coupling, neither edge is a threefold level that lies clear of the other bands, so no split-off energy is given."]}, "run_times": {"this_property": ["r²SCAN+SOC single point with band energies (8 atoms, 100 k-points, with a search for the band edges over many further k-points): 5 s on 16 vCPUs (AMD EPYC)."]}}